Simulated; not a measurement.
{"formula": "Y7Pt3", "space_group": "P6_3mc", "property": "phonon-limited electrical resistivity", "method": {"name": "An attempt at harmonic phonons and their coupling to the electrons by linear response in r²SCAN, without spin–orbit coupling", "program": "dft", "known_error": "In our tests, several metals that have been made had an imaginary phonon in PBEsol, and of the 48 that didn't, three had one in r²SCAN."}, "notes": ["The run wasn't on the structure given, but on the one to which it relaxes again in r²SCAN without moments.", "The remaining notes are on the crystal's structure and ground state.", "r²SCAN can give a metal moments that are too large, or that the real one lacks, and can choose the wrong order."], "values": {"resistivity_300K_microohm_cm": null}, "structure": {"cell": {"a": 9.905, "c": 6.345}, "sites": [["Y", "2b", "1/3", "2/3", 0], ["Y", "6c", 0.1267, 0.8733, 0.1863], ["Y", "6c", 0.4605, 0.5395, 0.5104], ["Pt", "6c", 0.1895, 0.8105, 0.7676]], "relaxed_in": "r²SCAN", "starting_structure": "a calculated one from the Materials Project"}, "ground_state": {"method": "r²SCAN", "program": "dft", "energy_above_hull_meV_per_atom": 15, "magnetic_order": "ferromagnetic"}, "notes_on_the_results": {"notes": ["No value is given. The ground state has moments, which a run in PBEsol didn't keep, and this calculation is of the crystal without them.", "In r²SCAN it has an imaginary harmonic phonon, of 0.6i meV at Γ, which is small enough to be an error of the meshes or the functional. In that phonon, Pt has 69% of the atoms' mean square displacement and Y 31%. That displacement is 100% in the plane of a and b. Of the mean square motion between Pt and its nearest neighbours (Y), 6% is along the bonds and the rest across them."]}, "run_times": {"this_property": ["r²SCAN single point (20 atoms, 36 k-points): 13 s on 4 vCPUs (AMD EPYC).", "r²SCAN single point (20 atoms, 200 k-points): 12 s on 16 vCPUs (AMD EPYC).", "r²SCAN relaxation (20 atoms, 96 k-points, 5 steps): 2.5 min on 16 vCPUs (Intel Xeon).", "r²SCAN DFPT electron–phonon coupling with its ground state, Boltzmann resistivity and Eliashberg equations, stopped early after an imaginary phonon (20 atoms, 6×6×6 k-mesh, 2×2×2 q-mesh): 2.3 h on 60 vCPUs (AMD EPYC).", "Together these used 136 vCPU-hours."]}}